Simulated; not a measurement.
{"film": "amorphous In–Sn–Zn oxide (In:Sn:Zn = 3:1:2)", "defect": "a proton", "series": "Protons in whole cells of amorphous oxides, from film to film", "method": "Plane-wave PAW DFT in our DFT code, at the one k-point (¼, ¼, ¼) and at the film's own fixed lattice. r²SCAN found the structures, with the middle of a smooth cutoff at 330 eV in the searches and then at 540 eV. HSE06, DD-PBE0 and HISS are single points at those structures, at 510 eV. DD-PBE0 has 1/ε∞ = 0.251 of exact exchange, by the film's calculated ε∞, and HISS is a double range-separated hybrid. An even number of electrons was relaxed without spin, and then tested for a lower magnetic state in r²SCAN, but not in the hybrids. \"HSE06, relaxed\" has each structure converged again in HSE06. The search alone was at the k-point (½, ½, ½). A site is named by the metals about its O in the perfect film. The proton was relaxed from three starts on every O, and from more on the lower ones, with no anneal of the film. The hydride was relaxed in holes throughout the cell, and again about the lowest. A minimum or a hop wasn't kept if its atoms that move over 0.5 Å are 20 or more, and form a chain across the cell, and so join their own images. A glass can relax for good when it's disturbed. So at low or limiting minima the defect was undone and the film relaxed, and any gain of over 0.05 eV was added back there, and at each minimum that is nearer to that film than to the first. That test can miss a gain, so a low site may still owe some of its depth to one. It can also find a gain that a form hadn't taken, which puts that form too high. H⁻ was also searched at a few single sites of the same cell, at (¼, ¼, ¼) and with its hops. The lowest of those forms count too where, after tests for a chain and for a gain, they lie clearly under the others in r²SCAN or in a hybrid's single point. At −1, H was also searched throughout the cell as a hydroxyl beside two electrons that metals trap, mostly by drawing two metals together as the O between them made way, or by making room for a lone pair on any Sn, Sb or Ge. That search was at (¼, ¼, ¼), and passed over any form whose undoing left the glass itself lower. Each such form has its own correction for images. It had no hops, so how fast it arises is unknown. Hops between those minima were then tried in rounds, the likeliest to carry the flow first, by nudged elastic bands or from guessed saddles, and each saddle was converged and relaxed down both sides. It gets the lesser of their gains, and lies no lower than either. A converged elastic band also joins its own ends, at its top, and a low one that failed to was run longer, with twice the images. A band can step over a narrow saddle or a gain, or pass through a minimum or a hop that spans the cell, and so may join its ends too low. The search paired only minima whose O lie within 3.5 Å in the perfect film, and tried at most two hops between two O. But the film can shift two O together, so a last stage also allowed pairs whose O lie further apart, and any hop that was guessed to be low. It tried those that were likely to lower the way across, in up to six rounds. The long-range barrier is the top of the lowest way that was found from a site to its own periodic image, over the cell's lowest site, without the zero-point energy. The diffusivity D is that of one defect in equilibrium on the whole periodic network, as the mean of three axes. The search aims at the lowest way in any direction, so D is often that of one channel, which repeats from cell to cell. Rates are from harmonic transition-state theory with quantum modes and no thermal expansion, times Skodje and Truhlar's tunnelling factor for a parabolic barrier. A prefactor is one saddle's rate divided by exp(−barrier/kT), so it includes the zero-point energy, which the barrier leaves out. Every method's rate has r²SCAN's prefactor, in which any other mode within 15 cm⁻¹ of zero counts as 15. The modes are the whole cell's, at the search's settings. A site's share of the time includes its vibrations' free energy, and a rate from the lowest site counts only for that site's share. Only the sites and saddles that matter most were converged at 540 eV, and have their own hybrids and modes. The rest keep the search's energies, moved as those moved on average, though a hybrid can reorder them by a few tenths of an eV. A step's free energy is never taken as lower than that of either end. Where unconverged minima more than halved D in that way, the weightiest were converged too. A missed hop would make D too low, and a missed deeper site too high. A real film also has rarer and deeper sites than one cell, and other defects that trap, so fewer defects should move more slowly there. A formation energy has the Fermi level at the same method's conduction edge, with the atoms at rest, counts O from ½O₂ and H from ½H₂, and has Kumagai and Oba's correction for a charge's images, as the mean over the cell's converged structures at that charge. The level is the Fermi level at which the lowest forms that were found at the two charges tie, wherever they lie in the cell. It's counted from that edge, so one in the gap is negative. D at the edge is for the Fermi level at the conduction edge, if the proton freely becomes the cell's lowest hydride or, where that was searched, its lowest hydroxyl beside two trapped electrons, which are assumed not to move. It counts H's own three modes in each. A hydride can in fact hop, which may raise it by several decades where the (+1/−1) level is in the gap, while a lower form at −1 would lower it. A metal counts as bonded to O and to H within 2.65 and 2.45 Å for In, 2.6 and 2.35 Å for Sn and 2.5 and 2.25 Å for Zn. A bond to O is broken or made if it passes that by 0.15 Å on both sides.", "film's_making": "The film is modelled by 6 cubic and periodic cells of 145 atoms, with no surface and no hydrogen of their own. They're fully oxidised (In at +3, Sn at +4, Zn at +2), so no cation dopes them, and they have no carriers. A learned potential cooled each from a melt, at 30 K/ps from 1,900 to 700 K, at no pressure. Its cations began mixed at random, and cells so small can't show whether they would separate. r²SCAN relaxed the cells to zero pressure, though a cube keeps a shear stress, mostly of 1 to 2 GPa, and aged them: it put a vacancy (neutral, and +2) or a proton at each O, or a hydride beside each metal atom, relaxed, undid that and relaxed again, and kept forms that were over 0.04 eV lower with no O–O or metal–metal bond. A wider search can still find lower ones. A sputtered or ALD film isn't made so, and its structure may differ.", "known_errors": "The following tests are of the same methods in amorphous In–Ga–Zn oxides, and not in this film. In six cells of different compositions, r²SCAN's search went on with more starts at every O and about 70% more hops, but within its limits on which minima it pairs. That moved the barrier by at most 0.04 eV (3%), and D at 300 °C by at most 0.4 of a decade. An anneal by a learned potential, of 32 ps at up to 900 K, then led to a deeper site in two, by 0.12 and 0.18 eV (9 and 15% of the barrier, and about a decade in D), or in all six, by up to 0.5, if changes that span the cell count. In 14 cells the lowest site and the two weightiest saddles were converged again in a cell eight times as large, in r²SCAN at the lower cutoff and with no new search. The heights of 27 saddles moved by 0.12 eV (root mean square; 9% of the mean barrier), and by up to 0.3, while 1 didn't converge. None of those cells was of lowered density. Some of a site's depth in a hybrid may be a gain of the film's that r²SCAN lacks. The remaining tests were of single hops in such films. At the full cutoff and with opposite finite differences, 12 hops' r²SCAN prefactors moved by 0.08 of a decade (root mean square; 20%), but the harmonic approximation itself wasn't tested. At the same structures, 31 r²SCAN barriers differed in VASP by 0.05 eV (root mean square; 6%). Against the RPA at the same structures, 36 barriers of defects with H were on average 12% lower in r²SCAN, and 7 to 8% in HSE06 and DD-PBE0, while HISS's scattered by 12%. For 24 of bare vacancies, the root mean square difference was 5% in HSE06 and DD-PBE0, 10% in r²SCAN and 14% in HISS.", "lab_check": "Nothing that this method gives for defects in this film has been checked against measurements. Against six measured amorphous oxides with Sn or Mg, HSE06's gaps were on average 31% too narrow, and HISS's and DD-PBE0's 12 and 15% off (root mean squares). What follows is of the same method in oxides of In, Ga and Zn alone. For H⁺ in crystalline In₂O₃, HSE06's diffusivity at 450 °C was 6 times the measured one, within our bar of 30 times, but its activation energy was 44% (0.21 eV) too high, which misses our bar of 25%. In amorphous InGaZnO₄, HSE06's diffusivity (a geometric mean of eight cells) was off from four measured ones by a factor of 12 (from the logarithms' root mean square), within the bar of 30, being about 12 times too low at 100 °C and 19 times too high at 400. Its activation energy was 54% (0.44 eV) over the slope through those four, which misses the bar of 25%, and the other methods' were 46 to 68% over. The search was widened after the first comparison, in which HSE06 had a factor of 14 and 61%. The four are from one study, by way of a later paper's figure, of films rich in H whose ratio we took to be 1:1:1, and don't lie on one line: deuterium's slope up to 200 °C is 0.89 eV, and H's from 300 °C is 1.29. In crystalline ZnO, where we set no bar as measured slopes disagree, HSE06's diffusivity at 300 °C was about 85 times two measured ones, which traps may lower. Models of films' anneals and transistors' drift that were built on like calculations have missed their tests against measurements.", "cell": {"name": "cell 6", "atoms": "In30 Sn10 Zn20 O85", "side_Å": 12.31, "film's_density_g/cm³": 6.55, "defects_per_cm³": "5e+20"}, "search": "387 relaxations and 363 tried hops (3 of them in the last stage) gave 270 minima and 301 saddles that were kept. Of those, 9 sites and 17 tops were converged at 540 eV and kept, which in r²SCAN at 300 °C have 95% of the defect's time and 76% of the resistance. The main ones are given.", "lowest_sites": [{"site": "O 96 (In2SnZn)", "hydrogen": [{"nearest_O_Å": 0.976, "next_O_Å": 2.04, "between_those_O_Å": 2.93, "nearest_O's_metals": "Sn at 2.16 Å (6 O), In at 2.24 Å (6 O), In at 2.48 Å (6 O)", "Bader_charge_e": 0.61}], "film's_change": {"furthest_move": "O by 0.24 Å"}, "over_the_lowest_eV": {"r²SCAN": 0.0, "HSE06": 0.0, "DD-PBE0": 0.0, "HISS": 0.0, "HSE06, relaxed": 0.0}, "share_of_the_defect's_time_in_r²SCAN": {"100 °C": "64%", "400 °C": "30%"}}, {"site": "O 130 (InSnZn)", "hydrogen": [{"nearest_O_Å": 0.988, "next_O_Å": 1.81, "between_those_O_Å": 2.75, "nearest_O's_metals": "Zn at 1.98 Å (5 O), Sn at 2.18 Å (6 O), In at 2.47 Å (6 O)", "Bader_charge_e": 0.61}], "film's_change": {"furthest_move": "O by 0.32 Å"}, "over_the_lowest_eV": {"r²SCAN": 0.05, "HSE06": 0.05, "DD-PBE0": 0.05, "HISS": 0.09, "HSE06, relaxed": 0.04}, "share_of_the_defect's_time_in_r²SCAN": {"100 °C": "15%", "400 °C": "14%"}}], "lowest_way_across_in_r²SCAN": {"steps": 19, "sites": "O 92 (InSnZn2), O 130 (InSnZn), O 65 (In3SnZn), O 80 (In2Sn), O 88 (In3), O 100 (In2Zn2), O 137 (In2Zn), O 122 (InSn2), O 92 (InSnZn2)"}, "limiting_steps": [{"step": "the proton moves to another O", "top": "a saddle", "sites": ["In3Zn", "In3Sn"], "H_moves_Å": 3.19, "film's_change": {"furthest_move": "In by 0.59 Å", "move_over_0.5_Å": "1 In", "bonds_broken": "2 In–O", "bonds_made": "1 In–O"}, "hydrogen": [{"nearest_O_Å": 1.209, "next_O_Å": 1.21, "between_those_O_Å": 2.39, "nearest_O's_metals": "In at 2.22 Å (6 O), In at 2.22 Å (5 O), In at 2.26 Å (6 O)", "Bader_charge_e": 0.59}], "atoms_within_3.5_Å_of_the_moving_H_xyz": "H 0.00 0.00 0.00; O -0.39 0.34 1.09; O 0.06 -0.11 -1.21; In -0.42 2.09 -0.33; In -1.18 -1.71 0.78; O 1.68 1.82 -0.52; Sn 2.05 0.18 -1.60; O 2.65 -0.74 0.25; In -1.57 -0.74 -2.44; O -2.53 -1.50 -0.74; O 0.29 -3.03 -0.06; O -1.95 1.58 -1.89; In -0.34 0.22 3.31; Zn 2.74 0.31 1.93; O -0.69 -1.88 2.81", "imaginary_wavenumber_cm⁻¹": 890, "over_the_lowest_site_eV": {"r²SCAN": 1.32, "HSE06": 1.29, "DD-PBE0": 1.3, "HISS": 1.34, "HSE06, relaxed": 1.3}, "prefactor_from_r²SCAN's_lowest_site_THz": {"100 °C": 850.0, "200 °C": 370.0, "300 °C": 220.0, "400 °C": 150.0}, "share_of_the_network's_resistance_in_r²SCAN": {"100 °C": "19%", "400 °C": "14%"}}, {"step": "the proton moves to another O", "top": "a saddle", "sites": ["InZn3", "In2Zn2"], "H_moves_Å": 1.49, "film's_change": {"furthest_move": "Zn by 0.78 Å", "move_over_0.5_Å": "1 Zn and 1 O", "bonds_broken": "1 Zn–O", "bonds_made": "2 Zn–O"}, "hydrogen": [{"nearest_O_Å": 1.228, "next_O_Å": 1.25, "between_those_O_Å": 2.43, "nearest_O's_metals": "Zn at 1.99 Å (4 O), Zn at 1.99 Å (4 O), In at 2.09 Å (5 O)", "Bader_charge_e": 0.6}], "atoms_within_3.5_Å_of_the_moving_H_xyz": "H 0.00 0.00 0.00; O 0.22 -1.11 -0.48; O -0.57 0.88 0.68; Zn -1.47 -1.16 0.58; Zn -0.31 2.12 -1.04; In 0.78 0.99 2.38; O 0.35 0.91 -2.51; O 1.99 1.66 0.74; Zn 1.52 -2.18 0.57; In 0.28 -1.39 -2.54; O 1.85 -0.89 2.08; O -2.95 -0.21 -0.09; O -0.93 -2.15 2.06; In 3.22 0.17 0.12; In -2.76 1.72 0.81; O -2.35 2.15 -1.27", "imaginary_wavenumber_cm⁻¹": 1105, "over_the_lowest_site_eV": {"r²SCAN": 1.34, "HSE06": 1.34, "DD-PBE0": 1.35, "HISS": 1.43, "HSE06, relaxed": 1.34}, "prefactor_from_r²SCAN's_lowest_site_THz": {"100 °C": 1900.0, "200 °C": 710.0, "300 °C": 390.0, "400 °C": 260.0}, "share_of_the_network's_resistance_in_r²SCAN": {"100 °C": "12%", "400 °C": "6%"}}, {"step": "the proton turns on its O", "top": "a saddle", "sites": ["InSnZn"], "H_moves_Å": 1.87, "film's_change": {"furthest_move": "In by 0.66 Å", "move_over_0.5_Å": "1 In and 4 O", "bonds_broken": "2 In–O", "bonds_made": "2 In–O and 1 Zn–O"}, "hydrogen": [{"nearest_O_Å": 0.97, "next_O_Å": 2.06, "between_those_O_Å": 2.92, "nearest_O's_metals": "Sn at 2.06 Å (5 O), In at 2.19 Å (6 O)", "Bader_charge_e": 0.54}], "atoms_within_3.5_Å_of_the_moving_H_xyz": "H 0.00 0.00 0.00; O -0.35 0.03 -0.91; Zn 1.45 0.01 1.33; O -0.22 -0.74 1.91; In -2.32 0.72 -0.27; Sn -0.47 -1.97 -1.42; O -1.18 2.09 0.87; O 2.05 1.54 0.11; O -2.23 -1.82 -0.37; Zn -2.00 -1.59 1.54; In 0.55 3.06 0.29; O 1.30 -1.66 -2.35; O 2.94 -1.24 1.03; O -2.88 0.21 1.80; O 0.55 -3.36 -0.45; O -2.41 0.91 -2.33", "imaginary_wavenumber_cm⁻¹": 299, "over_the_lowest_site_eV": {"r²SCAN": 1.16, "HSE06": 1.14, "DD-PBE0": 1.15, "HISS": 1.15, "HSE06, relaxed": 1.12}, "prefactor_from_r²SCAN's_lowest_site_THz": {"100 °C": 29.0, "200 °C": 30.0, "300 °C": 31.0, "400 °C": 32.0}, "share_of_the_network's_resistance_in_r²SCAN": {"100 °C": "12%", "400 °C": "6%"}}, {"step": "the proton moves to another O", "top": "a saddle", "sites": ["InSn2", "InSnZn2"], "H_moves_Å": 0.9, "film's_change": {"furthest_move": "O by 0.32 Å"}, "hydrogen": [{"nearest_O_Å": 1.229, "next_O_Å": 1.23, "between_those_O_Å": 2.39, "nearest_O's_metals": "Sn at 2.15 Å (6 O), Sn at 2.20 Å (6 O), In at 2.40 Å (6 O)", "Bader_charge_e": 0.58}], "atoms_within_3.5_Å_of_the_moving_H_xyz": "H 0.00 0.00 0.00; O -0.90 -0.57 0.62; O 0.70 0.19 -0.99; Sn -0.69 -1.56 -1.33; Zn -0.83 1.67 -1.30; Zn 2.37 0.65 -0.01; In 0.07 -0.06 2.75; O -1.69 -0.05 -2.19; O 1.79 0.86 2.09; Sn -2.57 0.59 1.31; O -1.13 1.64 2.23; O 0.26 3.02 -0.43; O 0.30 -3.03 -0.46; O 2.81 -1.14 0.73; O -2.62 1.78 -0.35", "imaginary_wavenumber_cm⁻¹": 1048, "over_the_lowest_site_eV": {"r²SCAN": 1.21, "HSE06": 1.24, "DD-PBE0": 1.25, "HISS": 1.39, "HSE06, relaxed": 1.25}, "prefactor_from_r²SCAN's_lowest_site_THz": {"100 °C": 330.0, "200 °C": 130.0, "300 °C": 74.0, "400 °C": 51.0}, "share_of_the_network's_resistance_in_r²SCAN": {"100 °C": "6%", "400 °C": "5%"}, "sets_the_barrier_in": ["r²SCAN", "HSE06", "DD-PBE0"]}, {"step": "the proton turns on its O", "top": "a saddle", "sites": ["In2Sn"], "H_moves_Å": 2.02, "film's_change": {"furthest_move": "O by 0.27 Å", "bonds_broken": "1 Zn–O"}, "hydrogen": [{"nearest_O_Å": 0.962, "next_O_Å": 2.32, "between_those_O_Å": 2.91, "nearest_O's_metals": "Sn at 2.10 Å (5 O), In at 2.12 Å (5 O)", "Bader_charge_e": 0.55}], "atoms_within_3.5_Å_of_the_moving_H_xyz": "H 0.00 0.00 0.00; O 0.36 0.79 0.41; In -0.64 -0.62 -2.14; O 1.32 -1.20 -1.48; O -2.11 0.19 -1.03; In 0.51 0.05 2.38; Sn 1.51 1.86 -0.98; O -0.21 1.90 -1.95; Zn -1.82 2.10 -0.72; O 2.06 -1.32 1.83; O -1.31 -0.87 2.66; O -0.22 -3.05 1.19; In 2.94 -1.56 -0.08; O 3.13 1.39 0.09", "imaginary_wavenumber_cm⁻¹": 552, "over_the_lowest_site_eV": {"r²SCAN": 1.31, "HSE06": 1.25, "DD-PBE0": 1.26, "HISS": 1.27, "HSE06, relaxed": 1.23}, "prefactor_from_r²SCAN's_lowest_site_THz": {"100 °C": 100.0, "200 °C": 110.0, "300 °C": 110.0, "400 °C": 110.0}, "share_of_the_network's_resistance_in_r²SCAN": {"100 °C": "2%", "400 °C": "3%"}, "sets_the_barrier_in": ["HISS", "HSE06, relaxed"]}], "long-range_barrier_eV": {"r²SCAN": 1.21, "HSE06": 1.24, "DD-PBE0": 1.25, "HISS": 1.27, "HSE06, relaxed": 1.23}, "its_range_across_methods": {"eV": 0.06, "percent_of_their_mean": 5}, "that_barrier_plus_the_lowest_site's_formation_energy_eV": {"r²SCAN": -0.2, "HSE06": -0.02, "DD-PBE0": 0.29, "HISS": 0.3, "HSE06, relaxed": 0.02}, "level_(+1/−1)_between_the_lowest_forms,_with_H⁻_alone_at_−1,_from_the_conduction_edge_eV": {"r²SCAN": 1.28, "HSE06": 1.13, "DD-PBE0": 0.82, "HISS": 0.66, "HSE06, relaxed": 1.09}, "that_level_with_the_lower_of_H⁻_and_a_hydroxyl_beside_two_trapped_electrons_eV": {"r²SCAN": 1.09, "HSE06": 0.9, "DD-PBE0": 0.59, "HISS": 0.52, "HSE06, relaxed": 0.85}, "methods_agree_on_that_one's_sign": true, "diffusivity": {"100 °C": {"log10_of_D_in_cm²/s": {"r²SCAN": -16.5, "HSE06": -16.3, "DD-PBE0": -16.5, "HISS": -17.2, "HSE06, relaxed": -16.1}, "range_in_decades": 1.1, "log10_of_D_at_the_edge": "the same", "proton's_over_deuteron's_in_r²SCAN": 3.4}, "200 °C": {"log10_of_D_in_cm²/s": {"r²SCAN": -13.3, "HSE06": -13.1, "DD-PBE0": -13.2, "HISS": -13.7, "HSE06, relaxed": -13.0}, "range_in_decades": 0.8, "log10_of_D_at_the_edge": "the same", "proton's_over_deuteron's_in_r²SCAN": 2.5}, "300 °C": {"log10_of_D_in_cm²/s": {"r²SCAN": -11.2, "HSE06": -11.1, "DD-PBE0": -11.1, "HISS": -11.5, "HSE06, relaxed": -10.9}, "range_in_decades": 0.6, "log10_of_D_at_the_edge": "the same", "proton's_over_deuteron's_in_r²SCAN": 2.1}, "400 °C": {"log10_of_D_in_cm²/s": {"r²SCAN": -9.8, "HSE06": -9.6, "DD-PBE0": -9.7, "HISS": -9.9, "HSE06, relaxed": -9.5}, "range_in_decades": 0.5, "log10_of_D_at_the_edge": "the same", "proton's_over_deuteron's_in_r²SCAN": 1.9}}, "Arrhenius_fit_of_D": {"activation_energy_eV": {"r²SCAN": 1.12, "HSE06": 1.12, "DD-PBE0": 1.13, "HISS": 1.21, "HSE06, relaxed": 1.1}, "log10_of_D0_in_cm²/s": {"r²SCAN": -1.4, "HSE06": -1.2, "DD-PBE0": -1.2, "HISS": -0.9, "HSE06, relaxed": -1.3}}, "notes": ["The defect was undone at 75 minima of charge +1, and the film gained under 0.05 eV at each."], "run_times": ["rough r²SCAN relaxations of a search, in our DFT code, 81 runs (145 atoms): 29 to 203 s each on 4 vCPUs (AMD EPYC, Intel Xeon).", "rough r²SCAN searches for saddles, from guesses or nudged elastic bands, with their descents, in our DFT code, 362 runs (146 atoms): 94 to 2,908 s each on 4 vCPUs (AMD EPYC, Intel Xeon).", "r²SCAN relaxation and single point, in our DFT code, 9 runs (146 atoms): 335 to 811 s each on 8 vCPUs (Intel Xeon).", "single points in HSE06, DD-PBE0, HISS, with the search for lower states, in our DFT code, 26 runs (146 atoms): 36 to 95 s each on one H100.", "HSE06 relaxation and single point, in our DFT code, 9 runs (146 atoms): 22 to 47 s each on one H100.", "the whole cell's rough r²SCAN force constants, by finite differences, in our DFT code, 26 runs (146 atoms): 112 to 226 s each on one H100.", "r²SCAN saddle search and single point, in our DFT code, 17 runs (146 atoms): 155 to 904 s each on 8 vCPUs (AMD EPYC, Intel Xeon).", "HSE06 saddle search and single point, in our DFT code, 17 runs (146 atoms): 28 to 64 s each on one H100.", "the molecule H₂ in each method, in our DFT code (2 atoms): 128 s on 8 vCPUs (AMD EPYC)."]}